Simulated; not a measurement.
{"formula": "HfRhPtIn", "space_group": "F-43m", "property": "relaxed structure and formation energy", "method": {"name": "r²SCAN", "program": "dft", "known_error": "On alloys and other crystals with few anions or none in our tests, it missed measured formation enthalpies by 0.05 eV per atom and volumes by 1.5% on average. Its competing phases and elements may have used any of our builds. Put on one zero, their energies agreed within 0.13 meV per atom in nine of ten, but about one magnetic run in fifty ended in another state."}, "notes": ["A learned potential took the relaxation's first steps, and DFT finished it. No distortion of lower symmetry was looked for, except any that an order of spins or orbitals brings, so the crystal may be unstable against one.", "The values with spin–orbit coupling rest on a further run, with no atom moved. All the others leave it out.", "The hull is built from a list of measured and predicted phases of these elements, in the same method. Most of those were relaxed by a learned potential and then loosely by DFT, which in a few left the potential's cell as it was.", "In our tests the cohesive energies of 22 transition metals missed by 0.4 eV per atom on average, and a compound carries its elements' errors in proportion.", "The states at the Fermi level are averaged over about 0.1 eV.", "The formation energy is relative to hcp Hf, fcc Rh, fcc Pt and tetragonal In.", "Our list of phases has no other structure of this formula, so none was compared."], "structure": {"cell": {"a": 6.511}, "sites": [["Hf", "4a", 0, 0, 0], ["Rh", "4c", 0.25, 0.25, 0.25], ["Pt", "4d", 0.75, 0.75, 0.75], ["In", "4b", 0.5, 0.5, 0.5]], "relaxed_in": "r²SCAN", "before_relaxation": {"source": "a calculated one from the Alexandria database", "space_group": "F-43m", "cell": {"a": 6.554}, "sites": [["Hf", "4a", 0, 0, 0], ["Rh", "4c", 0.25, 0.25, 0.25], ["Pt", "4d", 0.75, 0.75, 0.75], ["In", "4b", 0.5, 0.5, 0.5]]}}, "values": {"formation_energy_eV_per_atom": -0.851, "energy_above_hull_meV_per_atom": 72, "cohesive_energy_eV_per_atom": 5.82, "band_gap_eV": 0.0, "states_at_fermi_level_per_eV_per_atom": 0.51, "unenhanced_sommerfeld_coefficient_mJ_per_K2_per_mol_of_atoms": 1.2, "density_g_per_cm3": 14.23, "volume_Å3_per_atom": 17.25, "magnetic_order": "none", "formation_energy_with_spin_orbit_eV_per_atom": -0.843, "band_gap_with_spin_orbit_eV": 0.0, "states_at_fermi_level_with_spin_orbit_per_eV_per_atom": 0.51, "dimensions_of_bonding": 3, "is_polar": false, "nearest_neighbours_Å": {"Hf–Pt": 2.82, "Hf–Rh": 2.82, "Rh–In": 2.82}, "neighbours": {"Hf": "4 Rh at 2.82 Å, 4 Pt at 2.82 Å and 6 In at 3.26 Å", "Rh": "4 Hf at 2.82 Å, 4 In at 2.82 Å and 6 Pt at 3.26 Å", "Pt": "4 Hf at 2.82 Å, 4 In at 2.82 Å and 6 Rh at 3.26 Å", "In": "4 Rh at 2.82 Å, 4 Pt at 2.82 Å and 6 Hf at 3.26 Å"}, "lowest_mixture_of_other_formulas": [{"formula": "Rh2HfIn", "space_group": "I4/mmm", "share_of_atoms": 0.494, "formation_energy_eV_per_atom": -0.871, "structure_is_from": "OQMD"}, {"formula": "Hf7Pt10", "space_group": "Cmce", "share_of_atoms": 0.293, "formation_energy_eV_per_atom": -1.201, "structure_is_by_analogy": true}, {"formula": "PtIn2", "space_group": "Fm-3m", "share_of_atoms": 0.19, "formation_energy_eV_per_atom": -0.608, "structure_is_from": "the Materials Project"}, {"formula": "Hf2RhPt5", "space_group": "Pbam", "share_of_atoms": 0.023, "formation_energy_eV_per_atom": -1.122, "structure_is_from": "Alexandria"}], "energy_above_that_mixture_meV_per_atom": 72}, "notes_on_the_results": {"notes": ["No lower state came from starting with parallel or opposed spins. The first, coarse run had moments, which died in the relaxation."]}, "run_times": {"relaxation_and_ground_state": ["The learned potential PET-MAD, first guess at the structure, which DFT may not use (4 atoms): 12 s on 4 vCPUs (AMD EPYC).", "r²SCAN single point, 7 runs: from 5 s (4 atoms, 8×8×8 k-mesh, spin-polarised, light settings) to 38 s (8 atoms, 256 k-points, spin-polarised, light settings) on 4 vCPUs, summing to 1.7 min.", "r²SCAN relaxation, 3 runs (4 atoms, 4 steps): from 16 s (8×8×8 k-mesh, spin-polarised) to 27 s (15×15×15 k-mesh) on 4 vCPUs (Intel Xeon), summing to 61 s.", "r²SCAN single point with band energies (4 atoms, 9×9×9 k-mesh, bands at 108 k-points): 16 s on 4 vCPUs (Intel Xeon).", "r²SCAN single point with density of states (4 atoms, 2,000 k-points): 21 s on 4 vCPUs (Intel Xeon).", "r²SCAN+SOC single point with density of states (4 atoms, 2,000 k-points): 7 s on 16 vCPUs (AMD EPYC).", "Together these used 16 vCPU-minutes."]}}